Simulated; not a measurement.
{"formula": "LiAcUO5", "space_group": "C2/c", "property": "spin–orbit splittings at the band edges", "method": {"name": "r²SCAN with spin–orbit coupling", "program": "dft", "known_error": "In our tests on 11 semiconductors with no atom heavier than tellurium, r²SCAN's split-off energies were typically 5% under the measured ones (in Carrier and Wei, arXiv:cond-mat/0403409), while its gaps are usually too narrow, and its spin splittings have had only one test against measurement (Sakano et al., arXiv:1205.3005)."}, "notes": ["The bands, and so the gap, were made self-consistent with spin–orbit coupling, with no atom moved.", "The crystal has an inversion, which with time reversal keeps every level twofold, so no band's spins are split.", "Coordinates of k are in the reciprocal axes of the conventional cell.", "The remaining notes are on the crystal's structure and ground state.", "Where empty 5f levels set the gap, that in r²SCAN can be far narrower than a hybrid functional's, and we haven't tested it against measurement.", "With spin–orbit coupling a gap in r²SCAN is usually too narrow, so it needn't be nearer the real one than the gap without."], "values": {"r²SCAN_gap_without_the_coupling_eV": 2.14, "r²SCAN_gap_with_the_coupling_eV": 1.9, "valence_top_at": "zone-boundary point k = (0, 1, 0)", "conduction_bottom_at": "near k = (0.25, 1, −0.02)", "valence_spin_splitting_meV": 0, "valence_spin_splitting_coefficient_α_eV_Å": 0, "conduction_spin_splitting_meV": 0, "conduction_spin_splitting_coefficient_α_eV_Å": 0}, "structure": {"cell": {"a": 6.773, "b": 9.705, "c": 7.72, "beta": 108.43}, "sites": [["Li", "4e", 0, 0.3116, 0.25], ["Ac", "4e", 0, 0.6512, 0.25], ["U", "4a", 0, 0, 0], ["O", "4e", 0, 0.9054, 0.25], ["O", "8f", 0.1089, 0.1873, 0.1065], ["O", "8f", 0.1909, 0.4467, 0.4362]], "relaxed_in": "r²SCAN", "starting_structure": "a calculated one from the Alexandria database"}, "ground_state": {"method": "r²SCAN", "program": "dft", "energy_above_hull_meV_per_atom": 27, "magnetic_order": "none"}, "notes_on_the_results": {"notes": ["Without the coupling, neither edge is a threefold level that lies clear of the other bands, so no split-off energy is given."]}, "run_times": {"this_property": ["r²SCAN+SOC single point with band energies (16 atoms, 45 k-points, with a search for the band edges over many further k-points): 4.9 min on 16 vCPUs (Intel Xeon)."]}}